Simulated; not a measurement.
{"formula": "PrCo4B", "space_group": "P6/mmm", "property": "phonon-limited electrical resistivity", "method": {"name": "Harmonic phonons and their coupling to each spin's electrons by linear response in PBEsol, without spin–orbit coupling, and then the Boltzmann equation with the spins held in the ground state's order, whose result our own script scales to the converged plasma energies", "program": "our DFT code", "known_error": "It leaves out magnons and disorder of the spins, and in our tests it gave 0.24 to 0.79 times the measured resistivities of seven magnets that are ordered at 300 K, and Fe's current a polarisation of 21%, against 77% measured in a film (arXiv:2412.20531), but no crystal in those tests has 4f moments."}, "notes": ["The mesh of phonons stands for a supercell 11 Å wide.", "The resistivity that is given without an axis is the inverse of the conductivity's mean over directions, any mean free path is a mean too, and each plasma energy a root mean square.", "Magnons and disorder of the spins are left out. They add to the resistivity and mix the two spins' currents, the more so the nearer the ordering temperature is, which isn't calculated here. The 4f electrons of Pr are held in the core, so their moments neither scatter the carriers here nor count in telling which spin is the majority.", "A magnet's phonons are interpolated plainly, with no correction from the mesh for the Fermi surface, which can put λ a fifth or more off.", "These numbers are for spins that are held in order, which can itself make directions differ. If the real crystal orders only below 300 K, or not at all, then at 300 K its current isn't polarised, and any disordered moments may scatter more than the phonons do.", "It's in PBEsol since we don't run r²SCAN's linear response on magnets.", "The remaining notes are on the crystal's structure and ground state.", "Pr is calculated as trivalent, with its 4f electrons held in the core, so their moment and levels are left out. Its PAW file is pslibrary's, regenerated with an added f projector that was set by agreement with VASP.", "r²SCAN puts the magnetic metals Cr, Fe and Co too low in energy beside many of their compounds, so one that has been made can seem unstable, most of all where that element is among its competing phases.", "r²SCAN can give a metal moments that are too large, or that the real one lacks, and can choose the wrong order."], "caution": "Some of these results are doubtful; see the notes after them.", "values": {"resistivity_300K_microohm_cm": 37, "resistivity_by_axis_300K_microohm_cm": {"a": 66, "c": 20}, "current_weighted_mean_free_path_300K_nm": 8.0, "currents_spin_polarisation_towards_the_majority_percent": 92, "largest_size_of_that_polarisation_along_any_direction_percent": 97, "carriers_by_spin": {"majority": {"plasma_energy_eV": 2.7, "states_at_fermi_level_per_eV_per_atom": 0.18, "electron_phonon_coupling_lambda": 0.23, "transport_electron_phonon_coupling": 0.26}, "minority": {"plasma_energy_eV": 1.4, "states_at_fermi_level_per_eV_per_atom": 1.17, "electron_phonon_coupling_lambda": 1.73, "transport_electron_phonon_coupling": 1.69}}}, "structure": {"cell": {"a": 5.135, "c": 6.781}, "sites": [["Pr", "1a", 0, 0, 0], ["Pr", "1b", 0, 0, 0.5], ["Co", "2c", "1/3", "2/3", 0], ["Co", "6i", 0.5, 0, 0.2875], ["B", "2d", "1/3", "2/3", 0.5]], "relaxed_in": "r²SCAN", "starting_structure": "a measured one from the Crystallography Open Database"}, "ground_state": {"method": "r²SCAN", "program": "our DFT code", "energy_above_hull_meV_per_atom": 94, "magnetic_order_without_4f_moments": "ferromagnetic", "kind_of_order_is_decided_in_this_method": false}, "notes_on_the_results": {"notes": ["The values aren't for the structure given, but for the one to which it relaxes again in PBEsol, where its volume is 4.0% smaller. The moments within its atoms' spheres are 31% below the ground state's, and its net moment is 3.39 μB per formula unit, against the ground state's 4.41.", "The current is shared between the spins by Ziman's formula, as if only phonons scattered, and no collision flipped a spin. Its polarisation is then +92% in the mean over directions, and runs from +85% to +97% with the direction.", "Any mean free path isn't scaled to the converged plasma energies, and its convergence wasn't checked. With an eighth of the points on the mesh for the Fermi surface, the resistivity differs by up to 15%. For any spin that carries much of the current, the full mesh's density of states is within 3% of the converged one. The phonons' own mesh wasn't refined. At q = (0, 0, 0.5), q = (0, 0.5, 0) and q = (0.5, 0, 0.5) in the reciprocal axes of the cell that is given, where a distortion would double the primitive cell, the phonons are merely interpolated, so an instability there could be missed.", "The remaining notes are on the crystal's structure and ground state.", "The magnetic order is undecided, since no other order was obtained on this structure.", "A distortion to a lower symmetry strains the crystal by up to 1.4% and shifts atoms by up to 0.03 Å, which is averaged out in the structure that is given."]}, "run_times": {"this_property": ["Our DFT code, PBEsol single point (12 atoms, 60 k-points, spin-polarised): 15 s on 4 vCPUs (AMD EPYC).", "Our DFT code, PBEsol relaxation, 2 runs (12 atoms, spin-polarised): 43 s (576 k-points, 2 steps) and 84 s (240 k-points, 12 steps) on 16 vCPUs (AMD EPYC).", "Our DFT code, PBEsol DFPT electron–phonon coupling with its ground state and Boltzmann resistivity (12 atoms, 324 k-points, 12-point q-mesh, 6,144-point fine k- and q-mesh, spin-polarised): 3.9 h on 60 vCPUs (Intel Xeon).", "Together these used 237 vCPU-hours."]}}